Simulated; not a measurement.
{"step": "Ir(cod)(Cp)* → Ir(cyclo[CCH2CH2CHCHCH2CH2CH])(Cp)* + H*", "abbreviations": {"cod": "1,5-cyclooctadiene, C8H12", "Cp": "cyclopentadienyl, C5H5"}, "face": "Ir(100)", "about": "Part of a network of reactions for the thermal atomic layer deposition of Ir on itself. The slab was cut from the crystal at rev-vdW-DF2's lattice (a = 3.859 Å), and is 7.7 Å thick, with its lowest 60% of atoms held. In rev-vdW-DF2 its surface energy is 22% above that of the lowest face that was tried, (111). In rev-vdW-DF2's tests of this slab with Cl, CO and an adatom, a finer k-mesh than the energies' moved an energy of adsorption by up to 0.009 eV (0.5%), a wider cell (where the site was the same) by 0.02 eV (0.9%), and more held layers by 0.06 eV (3.3%), where the percentages are of those energies' mean size. This face is as it was cut. A real clean Ir(100) takes on a denser, nearly hexagonal top layer, which many adsorbates undo, and which wasn't calculated.", "method": "Plane-wave PAW DFT in our DFT code. rev-vdW-DF2 made the structures and vibrations, from starts that learned potentials proposed, and r²SCAN+rVV10, optB88-vdW and RPBE are single points on those structures. optB88-vdW is close kin to rev-vdW-DF2, so their agreement shows little, and RPBE has no dispersion, so it binds large fragments too weakly. A star marks what is adsorbed. Each fragment is alone in its cell on a clean face, where a film that grows is crowded and rough. Energies are electronic, with no zero-point energy unless they say so. The slab is Ir125, with its lowest 75 atoms held, in a cell of 1.86 nm² by 27.5 Å, with a dipole correction. Its k-mesh is 2×2 shifted for structures and 3×3 shifted for energies, which are extrapolated from a Gaussian smearing of 0.2 eV. Each energy had a search for lower electronic states. rev-vdW-DF2's also tested for a magnet, and the other methods have spin only where it found one. Wavenumbers are with the slab held still, so by the reduced mass the stretch of a bond to one of its atoms is too low, by up to about half where that atom is much the lighter. Reactants and products are each at their lowest found, and apart, from runs that aren't among those timed here. For a metal complex that any cycle doses, a whole silane, H2, O2, O3 and N2O, that is only among the forms in which it lands from the gas. Free molecules and solids were relaxed in rev-vdW-DF2 too, in cells and meshes of their own, and each method has one cutoff for them and the slab. Atoms count as bonded within 1.22 times the sum of their covalent radii plus 0.1 Å, and hollows of different stacking aren't told apart.", "search": "The learned potential PET-MAD began 18 scans and 40 guesses with the bonds half made, and refined the lowest, which it also tried at 24 other places. Another learned potential climbed from 32 copies of the lowest tops. DFT tried 3 of the lowest paths, and a lower one may exist. Moves between sites and conformers are taken to be faster than the step. One calculator jumped between all these structures, which is the likely cause of any warning on its trajectory's energy.", "known_errors": ["Against 15 barriers of small molecules on Ru, Rh, Ir and NiAl, derived from measurements (three are those of functionals that match molecular beams, one of them RPBE), the mean absolute error was 0.41 eV (46% of the mean size) in rev-vdW-DF2, 0.50 (55%) in r²SCAN+rVV10, 0.35 (39%) in optB88-vdW and 0.16 (18%) in RPBE. On average rev-vdW-DF2 put the 7 from the gas 0.56 eV (77%) too low, the 5 splittings on the surface 0.29 eV (31%) too low and the 3 recombinations 0.28 eV (22%) too high. In rev-vdW-DF2, 29 differences between them of over 0.2 eV (0.87 on average) were 58% off, and 86% had the right sign. So rev-vdW-DF2 missed our pass mark (0.2 eV and 25%, with differences under 50% off and 85% right in sign). RPBE met it. Trends between faces are barely tested. No measured case had a halogen, a precursor or a large ligand, or was on Mo or a silicide.", "In all 26 whole reactions that were checked against tabulated enthalpies (of metal halides, carbonyls and RuO₄), all four methods put the way from the gaseous precursor to the film too far uphill, by a mean 1.6 to 1.9 eV a molecule (47% to 57% of the mean size). Their spread doesn't show this error, and how it's shared among the steps is unknown.", "A random 162 steps were searched again on PET-MAD alone, about three times as hard and from another seed. In rev-vdW-DF2 its top was over 0.1 eV lower (about 14% of a typical barrier) in 24, and that much higher in 11. Only 10 of the lower ones were converged saddles that lead to the products, and those were at most 0.5 eV lower.", "As a test of the program alone, VASP made r²SCAN+rVV10 single points on the same structures for 1099 steps of smaller fragments without spin. Its barriers differed from our DFT code's by a mean 0.004 eV (0.6% of their mean size), and by at most 0.03."], "outcome": "The top is a saddle that was converged on DFT's forces, with a negative curvature along its mode. DFT relaxations from its two sides gave the structures before and after it. Those could stop at 0.05 eV/Å, so either may be a shelf and no true minimum.", "top_above_the_reactants_eV": {"optB88-vdW": 0.77, "RPBE": 1.08}, "top_above_the_free_molecule_eV": {"r²SCAN+rVV10": -1.37, "RPBE": 1.02, "signs": "differ, but only by RPBE's"}, "reaction_energy_eV": {"rev-vdW-DF2": -3.35, "r²SCAN+rVV10": -3.69, "optB88-vdW": -3.19, "RPBE": -1.97, "range": "1.72 eV, 56% of their mean size (0.50 eV without RPBE)", "signs": "agree"}, "rates": {"about": "By transition-state theory, at kT/h over the highest in free energy of the top and the two sides, with no tunnelling, diffusion or count of equivalent paths. Where two fragments meet, a constant is per site, and is to be multiplied by both coverages. The adsorbate's atoms vibrate harmonically on a rigid slab, with imaginary modes and those under 50 cm⁻¹ raised to that, which understates the entropy of what is loosely bound.", "°C": [200, 300, 400], "forward": {"rev-vdW-DF2_zero_point_change_to_the_top_eV": -0.18, "rev-vdW-DF2_prefactor_over_the_top_at_300_°C_per_s": "5.8e+12", "log10_rate_constant_per_s": {"rev-vdW-DF2": [5.7, 7.0, 7.9], "r²SCAN+rVV10": [5.7, 7.0, 7.9], "optB88-vdW": [6.4, 7.6, 8.4], "RPBE": [3.1, 4.9, 6.1], "range": [3.3, 2.7, 2.3], "range_without_RPBE": [0.7, 0.6, 0.5]}}, "backward": {"rev-vdW-DF2_zero_point_change_to_the_top_eV": -0.05, "rev-vdW-DF2_prefactor_over_the_top_at_300_°C_per_s": "9.1e+14", "log10_rate_constant_per_s": {"rev-vdW-DF2": [-29.3, -21.5, -16.0], "r²SCAN+rVV10": [-32.9, -24.5, -18.6], "optB88-vdW": [-26.9, -19.5, -14.3], "RPBE": [-17.1, -11.4, -7.4], "range": [15.8, 13.1, 11.2], "range_without_RPBE": [6.0, 5.0, 4.3]}}, "from_the_gas": {"about": "Of an ideal gas that is trapped at every collision, and then either leaves or takes this step, on 15 sites a nm².", "collisions_per_site_and_s_at_10_Pa": [4200.0, 3800.0, 3500.0], "log10_chance_per_collision": {"rev-vdW-DF2": [0.0, 0.0, 0.0], "r²SCAN+rVV10": [0.0, 0.0, 0.0], "optB88-vdW": [0.0, 0.0, 0.0], "RPBE": [-14.0, -12.3, -11.1], "range": [14.0, 12.3, 11.1], "range_without_RPBE": [0.0, 0.0, 0.0]}}}, "in_rev-vdW-DF2": {"apart": {"Ir(cod)(Cp)*": "C to 1 Ir (×5)", "Ir(cyclo[CCH2CH2CHCHCH2CH2CH])(Cp)*": "Ir to 4 Ir; C to 1 Ir (×5)", "H*": "H to 2 Ir"}, "along_the_path": {"before": {"eV_against_the_top_on_the_structures_mesh": -0.38, "parting_C14–H15_Å": 1.14, "bonded": "C to 1 Ir"}, "top": {"eV_against_the_top_on_the_structures_mesh": 0.0, "parting_C14–H15_Å": 1.61, "bonded": "H to 1 Ir (×2); C to 1 Ir"}, "after": {"eV_against_the_top_on_the_structures_mesh": -0.4, "parting_C14–H15_Å": 2.43, "bonded": "C to 1 Ir (×2); H to 2 Ir; H to 1 Ir"}}, "at_the_top": {"bonds_to_the_slab_Å": {"H13–Ir(s)": [1.95], "C14–Ir(s)": [2.23], "H15–Ir(s)": [1.75]}, "own_bonds_Å": {"Ir1–C2": 2.12, "Ir1–C4": 2.14, "C2–C4": 1.44, "C4–C6": 1.53, "C6–C9": 1.53, "Ir1–C12": 2.11, "C9–C12": 1.51, "C12–H13": 1.16, "Ir1–C14": 2.17, "C12–C14": 1.45, "C14–C16": 1.53, "C2–C19": 1.51, "C16–C19": 1.53, "Ir1–C22": 2.19, "Ir1–C24": 2.25, "C22–C24": 1.44, "Ir1–C26": 2.3, "C24–C26": 1.43, "Ir1–C28": 2.33, "C26–C28": 1.43, "Ir1–C30": 2.27, "C22–C30": 1.44, "C28–C30": 1.42}, "bader_charge_e": 0.24, "bader_charges_e": {"Ir1": 0.57, "C2": -0.08, "C4": -0.08, "C6": 0.05, "C9": 0.05, "C12": -0.13, "C14": -0.24, "C16": 0.04, "C19": 0.06, "C22": -0.11, "C24": -0.09, "C26": -0.1, "C28": -0.09, "C30": -0.09}, "work_function_eV": {"clean": 5.81, "with_it": 4.53}, "d_band_centre_of_the_bonded_atoms_when_clean_eV": -2.03, "largest_move_of_a_slab_atom_Å": 0.12, "wavenumbers_cm-1": "945i 22 33 36 63 71 99 109 120 156 173 182 252 277 288 312 316 334 380 403 486 487 511 554 571 577 617 664 680 770 790 794 803 808 812 814 832 838 881 887 889 893 940 969 978 988 994 1001 1010 1032 1036 1040 1074 1100 1121 1134 1156 1173 1200 1212 1233 1263 1272 1294 1312 1325 1328 1339 1344 1388 1389 1397 1405 1413 1429 1440 1452 2250 2768 2852 2900 2903 2955 2963 2968 2991 3005 3026 3040 3064 3125 3152 3157", "structure_Å": "Ir1 0.00 0.00 3.89; C2 -1.34 -1.13 5.09; H3 -0.80 -1.57 5.94; C4 -1.68 0.26 5.18; H5 -1.35 0.78 6.09; C6 -2.94 0.83 4.54; H7 -3.38 1.59 5.21; H8 -3.70 0.04 4.44; C9 -2.63 1.46 3.18; H10 -2.37 2.53 3.29; H11 -3.51 1.42 2.50; C12 -1.44 0.76 2.55; H13 -0.78 1.46 1.90; C14 -1.35 -0.67 2.33; H15 -0.09 -1.07 1.41; C16 -2.39 -1.67 2.84; H17 -2.37 -2.57 2.21; H18 -3.39 -1.23 2.69; C19 -2.14 -2.13 4.29; H20 -3.11 -2.34 4.79; H21 -1.59 -3.08 4.27; C22 1.49 0.23 5.48; H23 1.21 0.17 6.52; C24 1.54 1.43 4.69; H25 1.31 2.43 5.02; C26 1.98 1.05 3.38; H27 2.12 1.72 2.53; C28 2.24 -0.36 3.37; H29 2.59 -0.93 2.51; C30 1.95 -0.88 4.66; H31 2.05 -1.91 4.98; Ir(s) -1.28 1.75 0.04; Ir(s) -1.27 -1.02 0.12"}}, "notes": ["Ir(cod)(Cp)* is taken as it lands from the gas, with no full bond from its Ir to the slab. A form with one may be much lower, and may be the one in which it lands on another face.", "Whatever has over nine atoms other than H is in a wider cell than the rest. Each energy is taken against its own cell's clean slab."], "doubts": ["Some of these results are doubtful; see the notes after them."], "notes_on_the_results": {"doubts": ["Ir(cyclo[CCH2CH2CHCHCH2CH2CH])(Cp)* has a ring that lies on the slab, and holds its Ir by only one carbon, so it's well on the way to splitting."]}, "run_times": ["a search for a fragment's poses with the learned potential PET-MAD (156 atoms): 2,049 s on 16 vCPUs (Intel Xeon).", "a search for a step's saddles with the learned potential PET-MAD (156 atoms): 4,735 s on 16 vCPUs (AMD EPYC).", "rev-vdW-DF2 search for a saddle and its ends in our DFT code, with the learned potential PET-MAD choosing the steps, 2 runs (156 atoms): 2,224 to 2,399 s each on 16 vCPUs (AMD EPYC).", "rev-vdW-DF2 relaxation of a slab in our DFT code (125 atoms): 186 s on 16 vCPUs (Intel Xeon).", "a run of our DFT code that needed more memory, 2 runs (125 to 156 atoms): 294 to 365 s each on 16 vCPUs (AMD EPYC, Intel Xeon).", "rev-vdW-DF2 single point on a slab in our DFT code, with a search for lower electronic states, 2 runs (125 to 156 atoms): 893 to 1,316 s each on 32 vCPUs (Intel Xeon).", "r²SCAN+rVV10 single point on a slab in our DFT code, with a search for lower electronic states, 2 runs (125 to 156 atoms): 524 to 1,051 s each on 16 vCPUs (AMD EPYC, Intel Xeon).", "optB88-vdW single point on a slab in our DFT code, with a search for lower electronic states, 2 runs (125 to 156 atoms): 178 to 303 s each on 16 vCPUs (AMD EPYC, Intel Xeon).", "RPBE single point on a slab in our DFT code, with a search for lower electronic states, 2 runs (125 to 156 atoms): 165 to 167 s each on 16 vCPUs (AMD EPYC).", "rev-vdW-DF2 single point on a slab in our DFT code, with a search for lower electronic states (125 atoms): 92 s on 16 vCPUs (AMD EPYC).", "searches for saddles and their ends with a learned potential, and not DFT (156 atoms): 13 s on one shared H100.", "rev-vdW-DF2 force constants of an adsorbate by finite differences in our DFT code, 6 runs (156 atoms): 1,459 to 2,890 s each on 16 vCPUs (AMD EPYC, Intel Xeon)."]}